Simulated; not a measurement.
{"formula": "Ag4InF8", "space_group": "R-3m", "property": "magnetic ground state among collinear orders", "method": {"name": "r²SCAN", "program": "dft", "known_error": "On oxides and halides that come out as metals without a U in our tests, it told rightly whether a magnet has a net moment or is an antiferromagnet in 25 of 44, and gave moments to 32 of 38 that have no magnetic order. Its competing phases and elements may have used any of our builds. Put on one zero, their energies agreed within 0.13 meV per atom in nine of ten, but about one magnetic run in fifty ended in another state."}, "notes": ["The moments are spins alone, and a site's is that within a sphere whose radius is about 0.4 of its atom's shortest bond.", "A label such as Ag2 counts that element's sites, in the structure's order.", "Without a U, r²SCAN can turn an insulating oxide or halide with moments into a metal.", "r²SCAN can give a metal moments that are too large, or that the real one lacks, and can choose the wrong order."], "caution": "Some of these results are doubtful; see the notes after them.", "values": {"magnetic_order": "ferromagnetic", "kind_of_order_is_decided_in_this_method": false, "net_moment_μB_per_formula_unit": 1.0, "magnetisation_T": 0.052, "site_moments_μB": {"Ag2": 0.21, "F1": 0.12}, "spin_polarisation_at_fermi_level_percent": -100, "whole_band_gap_of_the_insulating_spin_eV": 1.55, "list_of_orders": [{"order": "parallel spins", "energy_meV_per_magnetic_atom": 0}, {"order": "spins opposed in none of the Ag2–Ag2 pairs at 3.38 Å and all at 5.97 Å", "energy_meV_per_magnetic_atom": 0.1}, {"order": "spins opposed in 1/3 of the Ag2–Ag2 pairs at 3.38 Å and 5/6 at 5.97 Å", "energy_meV_per_magnetic_atom": 13.0}, {"order": "spins opposed in 1/3 of the Ag2–Ag2 pairs at 3.38 Å and 1/3 at 5.97 Å", "energy_meV_per_magnetic_atom": 13.0}]}, "structure": {"cell": {"a": 6.762, "c": 16.941}, "sites": [["Ag", "3a", 0, 0, 0], ["Ag", "9e", 0.5, 0, 0], ["In", "3b", 0, 0, 0.5], ["F", "6c", 0, 0, 0.2765], ["F", "18h", 0.1447, 0.8553, 0.5737]], "relaxed_in": "r²SCAN", "starting_structure": "a calculated one from the Alexandria database"}, "ground_state": {"method": "r²SCAN", "program": "dft", "energy_above_hull_meV_per_atom": 127}, "notes_on_the_results": {"notes": ["By their coarse meshes of k-points, the list's energies can be several meV off.", "The polarisation is averaged over about 0.1 eV, and is negative since it favours the minority spin.", "In a separate calculation of its elastic constants at 0 K, a strain lowered the structure's energy, so it came out mechanically unstable. These values are for it undistorted.", "The magnetic order is undecided, since the lowest states are too close to rank with confidence. One of them has opposed spins and no net moment, and the values are for another.", "This is the lowest state found from 11 collinear starts. The list's distances and energies, per magnetic atom, are from rougher runs with fewer k-points, on the structure relaxed from parallel spins. With the full k-points, and relaxed only where that promised a gain, the best other state lies 0.1 meV per magnetic atom higher. The list leaves out further states, from +17.0 up. The atoms that count as magnetic here are 3/4 of the Ag.", "The ground state's Fermi level lies about 0.2 eV below a gap of about 1.0 eV, with 1 hole between them for every 13 atoms. It is a half-metal, with its gap in the majority spin."]}}